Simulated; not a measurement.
{"what": "the Ti 2p and O 1s XPS lines at a defect", "defect": "interstitial H", "place": "0.9 Å from the electrode's outer plane at interface 1", "stack": "monoclinic HfO₂(001) between TiN(111) electrodes", "series": ["XPS lines: Interstitials at interface 1, in a stack of monoclinic HfO₂(001) between TiN(111) electrodes, by the element", "XPS lines: Interstitial H at the interface, for monoclinic HfO₂ between electrodes, by the electrode"], "model": "The clean cell has 356 atoms and an area of 159 Å², with sides of 15.3 and 10.4 Å. It repeats the electrode and the oxide with no vacuum, so it's a shorted capacitor with two interfaces, whose outer planes of metal are 18.3 Å apart. The electrode is 7 atomic planes of rock-salt TiN(111), ending in Ti. It's strained by +2.5% and 0.0% in the plane, to fit the oxide, which has r²SCAN's lattice. The oxide has its exact formula, with no further oxygen for the electrode. From interface 1 to 2, its planes of 12 cations have 12, 24, 24, 24, 24, 24 and 12 O atoms before, between and after them. The learned potential PET-MAD annealed its faces from 2200 K, with springs that kept the electrode whole and the layers from mixing. r²SCAN took the lowest of 3 such stacks, tried 28 local disturbances on it (none of the last round lowered it by over 0.06 eV), and relaxed its atoms and period. It is one model, and a real interface has many structures.", "method": "XPS binding energies by ΔSCF in VASP 6.6.1, with plane waves to 420 eV and PAW potentials, in the meta-GGA r²SCAN, the meta-GGA LAK and the GGA PBEsol, each self-consistent. A binding energy is the total energy with one core electron taken from one atom, less the ground state's, with the atoms held. The valence electrons relax about the hole. The hole is spherical and has no spin, and the other core electrons are frozen, so there are no multiplets, spin–orbit splittings, satellites or widths. The structures were relaxed beforehand in our DFT code's r²SCAN. The runs have the one k-point (¼, ¼, 0), 0.2 eV of Gaussian smearing and no spin. The electron goes to the Fermi level, so the cell stays neutral. The hole's periodic images are removed by this study's own model of a Gaussian charge between grounded plates, with the oxide's calculated optical permittivity. The metal's electrons screen the hole, partly on its own atom, whose gain is counted in the bands within about 1 eV of the Fermi level. Holes are made only in the metal and within about 5.5 Å of it, since in so small a cell a further one and its images can pull the oxide's conduction band down to the Fermi level. The defect has the lowest form that a search found near its site, from starts that were built by rule or proposed by learned potentials. It's named as it was built, and its bonds show what it became. Only a few of the added and near atoms have a hole. Most near ones were picked for a bond to an added atom or for the largest change of their potential in our DFT code, so they aren't typical. The Fermi level sets its charge. Its own images are removed by that model too, with the static permittivity and a charge that is fitted to the far atoms' levels. The PAW files are H, Hf_sv_GW, N, O and Ti_sv. Where mixing didn't settle, a run went on by direct minimisation, and any error from FEXCP is that first try's.", "known_errors": "Against measurements, this study's HSE06 values (r²SCAN's at metals) were off on average by 0.32 eV (28.4%) in 55 shifts of atoms at interfaces or defects (with the right sign in 50 of the 51 of 0.3 eV or more), 0.33 eV (12.1%) in 16 shifts between layers (with the right sign in 16 of the 16 of 0.3 eV or more) and 0.42 eV (42% of a typical shift of 1 eV) in 38 lines counted from another element's or from a metal's Fermi level. Our marks are 25% with nine right signs in ten for each of the first two groups, and 0.5 eV for the third. By those, the first misses. Without GeO₂'s values, whose miss led us to change Ge's PAW file, the first group was 0.29 eV (26.6%) off, and the first misses. 49 more measured values have no calculated one. A measured peak's assignment to a bonding is itself often inferred, and some were measured on another shell, as Ga's and Ge's 3d. Of the shifts in the first two groups, O's 12 were 0.50 eV (32.1%) off. As a test of the frozen core, HSE06's shifts between gas molecules were set against all-electron ΔSCF in PySCF: Ti 2p was, in one shift, 0.29 eV (7%) too large; O 1s was, on average over 15 shifts, 0.02 eV (1%) off. The oxide's binding energies include this model's interface dipole, and are probably too high: against 18 measurements, such stacks' barriers for electrons in our DFT code's HSE06 were 0.8 eV off on average (25%) with oxidised interfaces and 1.3 eV (42%) with stoichiometric ones, mostly too low. In r²SCAN, in two stacks on Ru, a 4 × 4 mesh of k-points lowered the metal's line by 0.12 to 0.13 eV, which can be most of a metal atom's shift, and six of the oxide's by up to 0.06 eV (6% of a shift of 1 eV). In four stacks, twice the area moved eight of the oxide's lines by −0.07 to +0.12 eV. It raised most those whose hole draws part of an electron into the oxide, as happens where the barrier is low. ", "conventions": "A shift is positive where the binding energy is higher, and counts from a layer's mean line in the clean stack: Ti 2p from that of the electrode and O 1s from that of the monoclinic HfO₂(001). A mean line is that of the layer's regular inner atoms, with their mean initial state and the mean screening of up to three of them. In the oxide they are those 3 to 5.5 Å from the metal, which screens them more than it would a thick film, and so unevenly that this zero is uncertain by a few tenths of an eV. A shift's initial-state part is that of the core's Kohn–Sham level in the ground state, and its final-state part is the rest, which comes from how the hole is screened. Each binding energy is calculated as a difference from the same line in a gas, and put on an absolute scale by the measured Ti 2p₃/₂ at 465.4 eV in TiCl₄ (as given in Kahk, Faraday Discuss., 236, 364, 2022) and O 1s at 539.9 eV in H₂O (as given in Huang, J. Chem. Theory Comput., 20, 7990, 2024). A shift uses no measured value. Bader charges are our DFT code's, in r²SCAN, without the hole. Atoms keep their numbers in the clean stack. A depth counts from the plane that divides two layers, which an interface's own atoms can lie on either side of. Added atoms follow the last. A change is an atom's binding energy with the defect, less its own in the clean stack. Places in Å count from the defect's centre, with z across the layers.", "mean_lines_of_the_clean_stack": [{"line": "Ti 2p", "layer": "electrode", "inner_atoms": 40, "of_which_a_hole_counts_in_the_mean": 1, "shift_eV": "the zero", "Ti 2p₃/₂ binding energy from the Fermi level, eV": {"r²SCAN": 455.21, "LAK": 455.08, "PBEsol": 455.64}, "standard_deviation_of_their_initial_state_shifts_in_PBEsol_eV": 0.05}, {"line": "O 1s", "layer": "monoclinic HfO₂(001)", "inner_atoms": 47, "of_which_a_hole_counts_in_the_mean": 3, "shift_eV": "the zero", "O 1s binding energy from the Fermi level, eV": {"r²SCAN": 531.49, "LAK": 531.45, "PBEsol": 531.56}, "standard_deviation_of_their_initial_state_shifts_in_PBEsol_eV": 0.31, "part of the line that is screening by the other layers, in the continuum model, eV": -0.37}], "the_same_atoms_in_the_clean_stack": [{"atom": "Ti135", "place": "in the electrode's outer plane at interface 1", "bonds_angstrom": {"N115": 2.026, "N110": 2.086, "N114": 2.099, "O143": 2.197}, "bader_charge": 1.3, "Ti 2p shift, eV": {"r²SCAN": -0.55, "LAK": -0.52, "PBEsol": -0.57}, "parts_of_PBEsol's_shift_eV": {"initial_state": -0.45, "final_state": -0.12}, "Ti 2p₃/₂ binding energy from the Fermi level, eV": {"r²SCAN": 454.66, "LAK": 454.56, "PBEsol": 455.07}}, {"atom": "O167", "place": "3.3 Å into the monoclinic HfO₂(001) from the electrode's outer plane at interface 1", "bonds_angstrom": {"Hf162": 2.001, "Hf155": 2.012, "Hf191": 2.114}, "bond_angles_degrees": [110, 111, 139], "bader_charge": -1.35, "O 1s shift, eV": {"r²SCAN": -0.2, "LAK": -0.21, "PBEsol": -0.17}, "parts_of_PBEsol's_shift_eV": {"initial_state": -0.16, "final_state": -0.01}, "O 1s binding energy from the Fermi level, eV": {"r²SCAN": 531.3, "LAK": 531.24, "PBEsol": 531.39}, "its_gain_of_electrons_with_the_hole_in_r²SCAN": 0.0}], "with_the_defect": [{"place": "0.9 Å outside the electrode's outer plane at interface 1", "new_bonds_angstrom": {"Ti135–H357": 1.95, "Ti136–H357": 2.08, "Ti139–H357": 1.96}, "atoms_with_a_hole": [{"atom": "Ti135", "which": "bonded to the added H", "place": "in the electrode's outer plane at interface 1", "bonds_angstrom": {"H357": 1.945, "N115": 2.027, "N110": 2.098, "N114": 2.099, "O143": 2.214}, "bader_charge": 1.51, "Ti 2p shift, eV": {"r²SCAN": -0.53, "LAK": -0.52, "PBEsol": -0.53}, "parts_of_PBEsol's_shift_eV": {"initial_state": -0.4, "final_state": -0.13}, "Ti 2p₃/₂ binding energy from the Fermi level, eV": {"r²SCAN": 454.68, "LAK": 454.56, "PBEsol": 455.11}, "change_eV": {"r²SCAN": 0.02, "LAK": 0.0, "PBEsol": 0.05}, "parts_of_PBEsol's_change_eV": {"initial_state": 0.05, "final_state": 0.0}}, {"atom": "O167", "which": "2.4 Å from the defect's centre", "place": "3.2 Å into the monoclinic HfO₂(001) from the electrode's outer plane at interface 1", "bonds_angstrom": {"Hf162": 2.011, "Hf155": 2.037, "Hf191": 2.121}, "bond_angles_degrees": [109, 110, 141], "bader_charge": -1.34, "O 1s shift, eV": {"r²SCAN": -0.2, "LAK": -0.2, "PBEsol": -0.19}, "parts_of_PBEsol's_shift_eV": {"initial_state": -0.18, "final_state": -0.01}, "O 1s binding energy from the Fermi level, eV": {"r²SCAN": 531.29, "LAK": 531.26, "PBEsol": 531.37}, "its_gain_of_electrons_with_the_hole_in_r²SCAN": 0.0, "change_eV": {"r²SCAN": -0.01, "LAK": 0.01, "PBEsol": -0.02}, "parts_of_PBEsol's_change_eV": {"initial_state": -0.02, "final_state": 0.0}}], "near_atoms_angstrom": {"H357": [0.0, 0.0, 0.0], "Ti135": [-1.57, -0.7, -0.92], "Ti139": [1.56, -0.7, -0.97], "Ti136": [-0.03, 1.92, -0.78], "O149": [0.14, 2.01, 1.27], "O167": [-0.43, -0.53, 2.33], "Hf155": [-1.55, 1.03, 1.66], "N114": [-0.02, -1.6, -2.02], "N119": [1.47, 1.04, -2.02], "Hf162": [1.21, -1.6, 1.85], "N115": [-1.55, 1.0, -2.03], "O141": [2.93, 0.17, 0.39], "O143": [-3.11, -0.01, 0.51], "Ti97": [-0.03, 0.16, -3.21], "Ti134": [-0.03, -3.26, -0.79], "O150": [0.16, -3.18, 1.24], "Ti140": [3.04, 1.82, -0.95]}, "PBEsol's initial-state changes of the near atoms' lines, with no hole, eV": {"Ti135 2p": 0.05, "Ti139 2p": -0.01, "Ti136 2p": 0.07, "O149 1s": -0.02, "O167 1s": -0.02, "Hf155 4f": 0.14, "N114 1s": 0.02, "N119 1s": 0.01, "Hf162 4f": 0.14, "N115 1s": 0.03, "O141 1s": -0.02, "O143 1s": 0.02, "Ti97 2p": 0.02, "Ti134 2p": 0.0, "O150 1s": 0.03, "Ti140 2p": 0.0}}], "agreement_of_the_functionals_on_the_changes": {"margin": 0.1, "all methods": {"on_each_atom's_sign": {"agree": 0, "disagree": 0, "too_close_to_tell": 2}, "on_each_pair's_order": {"agree": 0, "disagree": 0, "too_close_to_tell": 1}}, "LAK against r²SCAN": {"on_each_atom's_sign": {"agree": 0, "disagree": 0, "too_close_to_tell": 2}, "on_each_pair's_order": {"agree": 0, "disagree": 0, "too_close_to_tell": 1}, "mean_difference": 0.0, "mean_absolute_difference_as_percent_of_the_mean_size": null, "mean_absolute_difference_in_changes_between_atoms_as_percent_of_their_mean_size": null}, "PBEsol against r²SCAN": {"on_each_atom's_sign": {"agree": 0, "disagree": 0, "too_close_to_tell": 2}, "on_each_pair's_order": {"agree": 0, "disagree": 0, "too_close_to_tell": 1}, "mean_difference": 0.01, "mean_absolute_difference_as_percent_of_the_mean_size": null, "mean_absolute_difference_in_changes_between_atoms_as_percent_of_their_mean_size": null}}, "median minutes for one hole on 32 CPUs, with each functional starting from the last one's orbitals": {"PBEsol": 28.0, "r²SCAN": 21.6, "LAK": 26.8}, "run_times": ["single points of the ground state in VASP, in PBEsol, then r²SCAN, then LAK, 2 runs (356 to 357 atoms): 4,106 to 4,835 s each on 32 vCPUs (AMD EPYC).", "single points with a core hole in VASP, in PBEsol, then r²SCAN, then LAK, 8 runs (356 to 357 atoms): 3,620 to 13,594 s each on 32 vCPUs (AMD EPYC, Intel Xeon)."]}